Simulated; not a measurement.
{"formula": "LaSeF", "space_group": "P6_3/mmc", "property": "point defect", "of": {"defect": "Zr on La's site"}, "method": {"name": "HSE06 supercell at one k-point, with the atoms held where r²SCAN left them after a search in PBEsol, and corrected for its size", "program": "VASP 6.6.1, with our DFT code for the band gap and the permittivities, and pydefect 0.10.1 for the correction", "known_error": "Twenty donors' levels were 0.13 eV from measured ones on average, but the eight deeper than 0.1 eV were 0.3 off and the worst 1.2."}, "notes": ["Charges from +1 to −1 were calculated, in a supercell of 48 atoms whose images lie 11.0 Å apart. There, at one mean-value k-point, away from Γ, VASP relaxed eleven defect structures with PBEsol, and then, with r²SCAN, the best at each charge that the defect held. A relaxation stops, often at its first step in the second functional, once it is predicted to gain under 4 meV more in the first or 8 meV in the second, and that gain is counted. One that runs out of steps may have up to 50 meV left. The size correction (after Kumagai and Oba) uses a static permittivity of 18 to 21 by axis.", "Where Zr has a partly filled d or f shell, its levels are less sure, since its structures and spins come from semilocal functionals, and a hybrid too can misplace such a shell. Much of the conduction-band bottom lies on La, whose 4f levels r²SCAN misplaces, so the defect's levels are less sure than usual.", "Only the nearest neighbours are listed, so longer bonds may be left out.", "The remaining notes are on the crystal's structure and ground state.", "The gap in r²SCAN is typically 20 to 30% too narrow, by our tests."], "caution": "Some of these results are doubtful; see the notes after them.", "values": {"host_band_gap_eV": 2.63, "stable_charges": [1, 0], "further_charges_may_be_stable": true, "transition_levels": [{"charges": "+1/0", "above_valence_band_eV": null, "below_conduction_band_eV": null}]}, "structure": {"cell": {"a": 4.223, "c": 8.247}, "sites": [["La", "2c", "1/3", "2/3", 0.25], ["Se", "2a", 0, 0, 0], ["F", "2d", "1/3", "2/3", 0.75]], "relaxed_in": "r²SCAN", "starting_structure": "a calculated one from the Materials Project"}, "ground_state": {"method": "r²SCAN", "program": "our DFT code", "energy_above_hull_meV_per_atom": 0, "magnetic_order": "none"}, "notes_on_the_results": {"notes": ["VASP then ran HSE06 on three of the defect's structures and on the perfect cell, with the atoms held. Those are the states that were stable in r²SCAN or might become so, with any other spin that lay lowest in PBEsol but that neither of the two could hold, and the hybrid hasn't tested any other charge. The valence-band top is the perfect cell's highest level, moved by r²SCAN's step from its k-point to the true top, and the gap of 2.6 eV is HSE06's by our DFT code.", "As the Fermi level rises through the gap, the defect's charge goes from +1 to 0. (+1/0) isn't settled: at a charge of 0, the study in r²SCAN, with self-interaction taken out, traps its electron, and the hybrid binds it less than that study does, and by under 0.6 eV if at all, on a structure from that study. It isn't known whether the defect can turn negative.", "Counting from the valence-band top, the study from r²SCAN's energies, in the same gap, has (+1/0) at 2.26 eV. That study's energy at a charge of 0 isn't plain r²SCAN's, whose self-interaction tends to spread a carrier. The trapped electron's energy is taken from its orbital, as calculated in the same structure without that carrier.", "At a charge of +1, it has 3 F at 2.20 Å and 6 Se at 3.00 to 3.04 Å, where La had 3 F at 2.44 Å and 6 Se at 3.19 Å.", "With self-interaction taken out, the study in r²SCAN traps an electron 0.37 eV from the conduction-band bottom, at a charge of 0. Methods can differ by half an eV or more on such a carrier, even on one structure.", "These further numbers aren't settled. A state at a charge of 0 isn't counted, since a carrier is bound less than in r²SCAN with its self-interaction taken out. If it is counted, then by HSE06's own states, at +1 and 0, (+1/0) lies 0.28 eV below the conduction-band bottom.", "No starting structure put a second electron into the first one's distortion, so a state with two may lie lower than any here, which would deepen its level or add one.", "HSE06 often makes so wide a gap too narrow, by a few tenths of an eV or, in the widest, by over 2 eV, so levels may lie further from one edge or both than is given, and one just inside the true gap may be missed.", "The remaining notes are on the crystal's structure and ground state.", "Only estimates put some other structures of this formula higher, so one may still be lower. They rest partly on a stored DFT result in our DFT code's r²SCAN+D4, shifted by a fit to the scale of our DFT code's r²SCAN, and partly on structures that a learned potential relaxed, and DFT didn't."]}, "run_times": {"this_property": ["Our DFT code, r²SCAN single point (6 atoms, 108 k-points): 6 s on 4 vCPUs (AMD EPYC).", "Our DFT code, HSE06 single point (6 atoms, 108 k-points): 20 s on 16 vCPUs (AMD EPYC).", "Our DFT code, r²SCAN single point with band energies (6 atoms, 196 k-points, bands at 4 k-points): 6 s on 4 vCPUs (AMD EPYC).", "Our DFT code, r²SCAN DFPT Γ-point phonons, permittivity and Born charges with their ground state (6 atoms, 196 k-points, further k-points of its own for the field's response): 24 s on 16 vCPUs (AMD EPYC).", "pydefect, finite-size charge corrections, 19 runs: 2 to 4 s each on 4 vCPUs, summing to 45 s.", "Its runs, timed or not, include those on the perfect crystal, and the semilocal search for the defect's structures."]}}